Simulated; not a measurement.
{"formula": "C14H19CrNO2S2", "space_group": "P-1", "property": "band gap", "method": {"name": "HSE06, without phonons or spin–orbit coupling, but for the values that name the coupling", "program": "dft", "known_error": ""}, "notes": ["Coordinates of k are in the reciprocal axes of the conventional cell."], "structure": {"cell": {"a": 7.601, "b": 9.873, "c": 10.007, "alpha": 79.55, "beta": 82.88, "gamma": 82.6}, "sites": [["N", "2i", 0.124, 0.2505, 0.146], ["H", "2i", 0.0203, 0.0715, 0.1321], ["H", "2i", 0.039, 0.4862, 0.8739], ["H", "2i", 0.0648, 0.8421, 0.5871], ["H", "2i", 0.0427, 0.3308, 0.3208], ["H", "2i", 0.0859, 1.0007, 0.6375], ["H", "2i", 0.0812, 0.5699, 0.2417], ["H", "2i", 0.1278, 0.0482, 0.3655], ["H", "2i", 0.1901, 0.5369, 0.0824], ["H", "2i", 0.2011, 0.7311, 0.9435], ["H", "2i", 0.2357, 0.6893, 0.7767], ["H", "2i", 0.2484, 0.6796, 0.3554], ["H", "2i", 0.2964, 0.8473, 0.8067], ["H", "2i", 0.2766, 0.8435, 0.1086], ["H", "2i", 0.3227, 0.4014, 0.3617], ["H", "2i", 0.3545, 0.227, 0.3356], ["H", "2i", 0.4285, 0.3603, 0.2043], ["H", "2i", 0.4282, 0.7793, 0.522], ["H", "2i", 0.4283, -0.0058, 0.6217], ["H", "2i", 0.4753, 0.0433, 0.1223], ["Cr", "2i", 0.3934, 0.2426, 0.7424], ["C", "2i", 0.0078, 0.9125, 0.6575], ["C", "2i", 0.0136, 0.8461, 0.8066], ["C", "2i", 0.0906, 0.5024, 0.1654], ["C", "2i", 0.141, 0.3539, 0.2334], ["C", "2i", 0.1974, 0.7735, 0.8353], ["C", "2i", 0.2055, 0.2595, 0.644], ["C", "2i", 0.2121, 0.2486, 0.0227], ["C", "2i", 0.3235, 0.3341, 0.2863], ["C", "2i", 0.3209, 0.7691, 0.3274], ["C", "2i", 0.3339, 0.8566, 0.1983], ["C", "2i", 0.3625, 0.4234, 0.6645], ["C", "2i", 0.4157, 0.8228, 0.4163], ["C", "2i", 0.4388, 0.9624, 0.2055], ["C", "2i", 0.4911, 0.9418, 0.3401], ["O", "2i", 0.0872, 0.2759, 0.5774], ["O", "2i", 0.3348, 0.5371, 0.6092], ["S", "2i", 0.1722, 0.1446, 0.9121], ["S", "2i", 0.3772, 0.3473, 0.9442]], "relaxed_in": "r²SCAN+rVV10", "starting_structure": "a measured one from the Crystallography Open Database"}, "values": {"band_gap_eV": 3.5, "gap_type": "indirect, but nearly direct", "valence_top_at": "zone-boundary point k = (0, 0.5, 0.5)", "conduction_bottom_at": "zone-boundary point k = (0, 0, 0.5)", "least_direct_gap_eV": 3.53, "least_direct_gap_at": "zone-boundary point k = (0, 0, 0.5)", "band_gap_with_spin_orbit_eV": 3.5}, "ground_state": {"method": "r²SCAN+rVV10", "program": "dft", "energy_above_hull_meV_per_atom": 192, "band_gap_eV": 2.34, "magnetic_order": "none"}, "notes_on_the_results": {"notes": ["Spin–orbit coupling doesn't change the gap in r²SCAN on this structure, and so is taken not to change HSE06's.", "The remaining notes are on the crystal's structure and ground state.", "Its volume ends 5% smaller than in the measured structure from which it began. The calculation leaves out thermal and zero-point expansion."]}, "run_times": {"this_property": ["HSE06 single point with band energies (78 atoms, 12 k-points, bands at 6 k-points): 51 s on 32 vCPUs (Intel Xeon).", "r²SCAN single point, 2 runs (78 atoms): 12 s (12 k-points) and 81 s (60 k-points) on 16 vCPUs (Intel Xeon).", "r²SCAN single point with band energies, 2 runs (78 atoms, 12 k-points): 37 s (bands at 65 k-points) and 47 s (bands at 15 k-points) on 16 vCPUs (Intel Xeon).", "r²SCAN+SOC single point with band energies (78 atoms, 12 k-points, with a search for the band edges over many further k-points): 62 s on 16 vCPUs (Intel Xeon).", "Together these used 91 vCPU-minutes.", "Of these, the runs added for a study of the band edges with spin–orbit coupling (methods run: r²SCAN, r²SCAN+SOC) used 64 vCPU-minutes.", "A calculation may also rest on runs that weren't added for it."]}}